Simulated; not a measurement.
{"formula": "NbNiSi", "space_group": "Pnma", "property": "orbital make-up of the electronic states", "method": {"name": "r²SCAN, with Löwdin's projections of the states", "program": "our DFT code", "known_error": "In our tests on 61 crystals, our DFT code and VASP agreed within 0.05 eV on a centre and 1 point on a share nine times in ten, but another choice of orbitals often changes a share by 10 to 60% of itself, and typically moves a centre by 0.1 eV, or by 0.3 for an early metal's d and 0.7 for a metal's p."}, "notes": ["Our DFT code projects the states on free atoms' orbitals, made orthogonal by Löwdin's method, and our own script averages over energy, so counts and shares are approximate.", "A shell's centre is the mean energy of the middle 80% of its filled states, over all its element's atoms, and its marks are the means around their 10% and 90% points. Its count includes its share of the bonds, so a formally empty shell has one too.", "Energies are from the Fermi level, and states are counted down to −12 eV, or −17 for Nb 4d and Si 3p. A shell may have gaps between its marks, so its centre is a mean and needn't be a level. Weight in a distant band can pull a mark far out, and the centre too.", "Densities of states are of both spins, and are converged to about 5%, except beside narrow peaks and in dips. Those at the Fermi level are averaged over about 0.1 eV, so beside a steep edge they take in its tail.", "The rest of the states lies in shells that aren't named, such as most elements' outer s, or in no orbital, as between the atoms. Most metals' empty p shells aren't projected on, so their neighbours' counts and shares take in part of that weight."], "values": {"filled_shells": {"Nb 4d": {"electrons_per_atom": 4.4, "centre_eV": -2.75, "lower_mark_eV": -6.6, "upper_mark_eV": -0.5}, "Ni 3d": {"electrons_per_atom": 8.8, "centre_eV": -2.59, "lower_mark_eV": -4.3, "upper_mark_eV": -1.0}, "Si 3p": {"electrons_per_atom": 3.0, "centre_eV": -4.05, "lower_mark_eV": -6.2, "upper_mark_eV": -1.5}}, "states_at_the_fermi_level_per_eV_per_atom": 0.61, "mean_states_per_eV_per_atom_in_ranges_from_the_fermi_level": {"−1.5 to 0 eV": 0.7, "−0.3 to 0 eV": 0.66, "0 to 0.3 eV": 0.56, "0 to 1.5 eV": 0.52}, "shares_at_the_fermi_level_percent": {"Nb 4d": 47, "Ni 3d": 38, "Si 3p": 10, "the rest": 5}, "states_at_the_fermi_level_per_eV_per_atom_of_its_element": {"Nb 4d": 0.86, "Ni 3d": 0.69, "Si 3p": 0.18}}, "structure": {"cell": {"a": 6.214, "b": 3.669, "c": 7.049}, "sites": [["Nb", "4c", 0.0187, 0.25, 0.1761], ["Ni", "4c", 0.152, 0.25, 0.5671], ["Si", "4c", 0.2809, 0.25, 0.8832]], "relaxed_in": "r²SCAN", "starting_structure": "a calculated one from the Materials Project"}, "ground_state": {"method": "r²SCAN", "program": "our DFT code", "energy_above_hull_meV_per_atom": 0, "magnetic_order": "none"}, "notes_on_the_results": {"notes": ["Within 1.5 eV of the Fermi level the density of states, per eV and atom and averaged over about 0.1 eV, is highest (0.95) at −1.05 eV. Within 1.5 eV of the Fermi level it is lowest (0.22) at −0.55 eV."]}, "run_times": {"this_property": ["Our DFT code, r²SCAN single point with density of states (12 atoms, 300 k-points, 1,980-point k-mesh for the density of states): 25 s on 16 vCPUs (AMD EPYC)."]}}